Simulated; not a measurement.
{"step": "HI* + O* → OH* + I*", "face": "η₂-CuAl(001)", "about": "Part of a network of reactions for the thermal atomic layer deposition of CuAl on itself. The slab was cut from the crystal at rev-vdW-DF2's lattice (a = 12.064, b = 4.085, c = 6.914 Å), and is 11.3 Å thick, with its lowest 70% of atoms held and Al and Cu outermost. That cell is monoclinic, with β = 124.9°. In rev-vdW-DF2 it had the lowest surface energy of 43 endings of 6 low-index faces that aren't polar, each in its smallest cell, at chemical potentials midway between those of the film's equilibria with its two neighbouring solids. In rev-vdW-DF2's tests of this slab with Cl, CO and an adatom, a finer k-mesh than the energies' moved an energy of adsorption by up to 0.02 eV (1.6%), a wider cell (where the site was the same) by 0.01 eV (1.1%), and more held layers by 0.05 eV (3.6%), where the percentages are of those energies' mean size. The film is taken to be this form of the crystal, though it may grow in another, or be amorphous.", "method": "Plane-wave PAW DFT in our DFT code. rev-vdW-DF2 made the structures and vibrations, from starts that learned potentials proposed, and r²SCAN+rVV10, optB88-vdW and RPBE are single points on those structures. optB88-vdW is close kin to rev-vdW-DF2, so their agreement shows little, and RPBE has no dispersion, so it binds large fragments too weakly. A star marks what is adsorbed. Each fragment is alone in its cell on a clean face, where a film that grows is crowded and rough. Energies are electronic, with no zero-point energy unless they say so. The slab is Al60Cu55, with its lowest 80 atoms held, in a cell of 1.23 nm² by 27.5 Å, with a dipole correction. Its k-mesh is 2×2 shifted for structures and 3×3 shifted for energies, which are extrapolated from a Gaussian smearing of 0.2 eV. Each energy had a search for lower electronic states. rev-vdW-DF2's also tested for a magnet, and the other methods have spin only where it found one. Wavenumbers are with the slab held still, so by the reduced mass the stretch of a bond to one of its atoms is too low, by up to about half where that atom is much the lighter. Reactants and products are each at their lowest found, and apart, from runs that aren't among those timed here. Atoms count as bonded within 1.22 times the sum of their covalent radii plus 0.1 Å, and hollows of different stacking aren't told apart.", "search": "The learned potential PET-MAD began 18 scans and 40 guesses with the bonds half made, and refined the lowest, which it also tried at 24 other places. Another learned potential climbed from 32 copies of the lowest tops. DFT tried 3 of the lowest paths, and a lower one may exist. Moves between sites and conformers are taken to be faster than the step. One calculator jumped between all these structures, which is the likely cause of any warning on its trajectory's energy.", "known_errors": ["Against 15 barriers of small molecules on Ru, Rh, Ir and NiAl, derived from measurements (three are those of functionals that match molecular beams, one of them RPBE), the mean absolute error was 0.41 eV (46% of the mean size) in rev-vdW-DF2, 0.50 (55%) in r²SCAN+rVV10, 0.35 (39%) in optB88-vdW and 0.16 (18%) in RPBE. On average rev-vdW-DF2 put the 7 from the gas 0.56 eV (77%) too low, the 5 splittings on the surface 0.29 eV (31%) too low and the 3 recombinations 0.28 eV (22%) too high. In rev-vdW-DF2, 29 differences between them of over 0.2 eV (0.87 on average) were 58% off, and 86% had the right sign. So rev-vdW-DF2 missed our pass mark (0.2 eV and 25%, with differences under 50% off and 85% right in sign). RPBE met it. Trends between faces are barely tested. No measured case had a halogen, a precursor or a large ligand, or was on Mo or a silicide.", "A random 162 steps were searched again on PET-MAD alone, about three times as hard and from another seed. In rev-vdW-DF2 its top was over 0.1 eV lower (about 14% of a typical barrier) in 24, and that much higher in 11. Only 10 of the lower ones were converged saddles that lead to the products, and those were at most 0.5 eV lower.", "As a test of the program alone, VASP made r²SCAN+rVV10 single points on the same structures for 1099 steps of smaller fragments without spin. Its barriers differed from our DFT code's by a mean 0.004 eV (0.6% of their mean size), and by at most 0.03."], "outcome": "The top is a saddle that was converged on DFT's forces, with a negative curvature along its mode. DFT relaxations from its two sides gave the structures before and after it. Those could stop at 0.05 eV/Å, so either may be a shelf and no true minimum.", "top_above_the_reactants_eV": {"r²SCAN+rVV10": 0.11, "optB88-vdW": 0.36, "RPBE": 0.36}, "reaction_energy_eV": {"rev-vdW-DF2": -1.68, "r²SCAN+rVV10": -1.85, "optB88-vdW": -1.64, "RPBE": -1.69, "range": "0.21 eV, 12% of their mean size (0.21 eV without RPBE)", "signs": "agree"}, "rates": {"about": "By transition-state theory, at kT/h over the highest in free energy of the top and the two sides, with no tunnelling, diffusion or count of equivalent paths. Where two fragments meet, a constant is per site, and is to be multiplied by both coverages. The adsorbate's atoms vibrate harmonically on a rigid slab, with imaginary modes and those under 50 cm⁻¹ raised to that, which understates the entropy of what is loosely bound.", "°C": [200, 300, 400], "forward": {"rev-vdW-DF2_zero_point_change_to_the_top_eV": -0.02, "rev-vdW-DF2_prefactor_over_the_top_at_300_°C_per_s": "6.8e+12", "log10_rate_constant_per_s": {"rev-vdW-DF2": [9.7, 10.3, 10.7], "r²SCAN+rVV10": [11.8, 12.0, 12.2], "optB88-vdW": [9.2, 9.8, 10.3], "RPBE": [9.1, 9.8, 10.3], "range": [2.7, 2.2, 1.9], "range_without_RPBE": [2.6, 2.2, 1.9]}}, "backward": {"rev-vdW-DF2_zero_point_change_to_the_top_eV": -0.14, "rev-vdW-DF2_prefactor_over_the_top_at_300_°C_per_s": "1.8e+13", "log10_rate_constant_per_s": {"rev-vdW-DF2": [-6.4, -2.9, -0.5], "r²SCAN+rVV10": [-6.2, -2.7, -0.3], "optB88-vdW": [-6.5, -3.0, -0.6], "RPBE": [-7.1, -3.5, -1.0], "range": [0.9, 0.8, 0.7], "range_without_RPBE": [0.3, 0.3, 0.3]}}}, "in_rev-vdW-DF2": {"apart": {"HI*": "I to 1 Al", "O*": "O to 2 Al", "I*": "I to 2 Al", "OH*": "O to 2 Al"}, "along_the_path": {"before": {"eV_against_the_top_on_the_structures_mesh": -0.08, "parting_I1–H2_Å": 1.66, "forming_H2–O3_Å": 3.59, "bonded": "I to 1 Al; O to 2 Al"}, "top": {"eV_against_the_top_on_the_structures_mesh": 0.0, "parting_I1–H2_Å": 1.65, "forming_H2–O3_Å": 2.11, "bonded": "I to 1 Al; O to 2 Al"}, "after": {"eV_against_the_top_on_the_structures_mesh": -1.72, "parting_I1–H2_Å": 5.98, "forming_H2–O3_Å": 0.97, "bonded": "I to 2 Al; O to 1 Al"}}, "at_the_top": {"bonds_to_the_slab_Å": {"I1–Al(s)": [3.24], "O3–Al(s)": [1.79, 1.81]}, "own_bonds_Å": {"I1–H2": 1.65}, "bader_charge_e": -1.61, "bader_charges_e": {"I1": -0.04, "H2": 0.03, "O3": -1.6}, "work_function_eV": {"clean": 4.09, "with_it": 3.96}, "largest_move_of_a_slab_atom_Å": 0.17, "wavenumbers_cm-1": "35i 11 38 54 121 266 402 561 2037", "structure_Å": "I1 0.00 0.00 3.17; H2 -0.81 -1.39 2.81; O3 -1.29 -2.20 0.92; Al(s) -0.49 -0.82 0.07; Al(s) -2.05 -3.46 -0.10"}}, "run_times": ["a search for a fragment's poses with the learned potential PET-MAD (117 atoms): 174 s on 16 vCPUs (AMD EPYC).", "a search for a step's saddles with the learned potential PET-MAD (118 atoms): 2,943 s on 16 vCPUs (AMD EPYC).", "rev-vdW-DF2 search for a saddle and its ends in our DFT code, with the learned potential PET-MAD choosing the steps (118 atoms): 1,601 s on 16 vCPUs (AMD EPYC).", "rev-vdW-DF2 relaxation of a slab in our DFT code (115 atoms): 109 s on 16 vCPUs (Intel Xeon).", "rev-vdW-DF2 single point on a slab in our DFT code, with a search for lower electronic states, 3 runs (115 to 118 atoms): 61 to 898 s each on 16 vCPUs (Intel Xeon).", "r²SCAN+rVV10 single point on a slab in our DFT code, with a search for lower electronic states, 2 runs (115 to 118 atoms): 171 to 237 s each on 16 vCPUs (AMD EPYC).", "optB88-vdW single point on a slab in our DFT code, with a search for lower electronic states, 2 runs (115 to 118 atoms): 71 to 266 s each on 16 vCPUs (AMD EPYC, Intel Xeon).", "RPBE single point on a slab in our DFT code, with a search for lower electronic states, 2 runs (115 to 118 atoms): 43 s each on 16 vCPUs (AMD EPYC).", "searches for saddles and their ends with a learned potential, and not DFT (118 atoms): 31 s on one shared H100.", "rev-vdW-DF2 force constants of an adsorbate by finite differences in our DFT code (118 atoms): 483 s on 16 vCPUs (Intel Xeon)."]}